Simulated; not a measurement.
{"material": "amorphous SiO₂/largely crystalline HfO₂ with an oxide layer of 75% Sm and 25% Zr", "family": "dipole layers between amorphous silica and largely crystalline hafnia", "design": {"dopant": "Zr", "codopant": "Sm", "share": 75}, "added_cations_1e14_per_cm2": {"Sm": 5.44, "Zr": 1.81}, "method": "Learned potentials made this structure. NEP89 quenched the two films, and PET-MAD relaxed them, and then, with every mass set to 25 u, melted the middle of the stack at 5000 K, held it at 3200 K for 4.5 ps, cooled it to 1400 K in 9 ps and then to 100 K, and relaxed it. r²SCAN in our DFT code at 500 eV (PAW, Γ point, dipole correction) then relaxed it for up to 12 steps, towards 0.12 eV/Å. Atoms tagged 0 stayed where the potentials put them, and those tagged 2 moved as one body. The undoped stacks' and crystalline oxides' values were calculated beforehand in our DFT code, with the same PAW files. A threshold shift is the vacuum step of a blank, which is the same stack with a layer of HfO₂, less this stack's. The learned potential is poor for open 4f shells, so it melted Y in place of Sm, and only the DFT relaxation tells the two apart. There Sm is trivalent, with its 4f electrons held in the core, so their levels are left out of the gap.", "check_against_measurements": "This method missed its check: for six elements, differences between mean shifts were 0.32 V off, where 0.25 was allowed and predicting no change gives 0.44. That supports a large change's direction, and not its size. The other quantities are unchecked. No measured shift was compared for Sm. No measured shift was compared for Zr.", "limits": "There is no silicon channel, gate metal or fixed charge, and the layer was put at the interface by hand. The potentials have no explicit long-range electrostatics. PET-MAD's energies favour large dipoles more than r²SCAN's do, so it probably exaggerates differences between layers. The slab's free faces can set its gap. The melt's height is fixed by an assumed volume for each oxide, which the added thickness mostly repeats.", "note": "This is one small glass. Its step scatters from glass to glass by 0.6 to 1.2 V, depending on the layer, so only the mean of many is a prediction. A state's shares are as our DFT code divides it among the atoms, and another division would give other shares.", "caution": "Some of these results are doubtful; see the notes after them.", "zero_of_the_shifts": "The blank only adds HfO₂ to HfO₂, which should shift nothing, yet its vacuum step lies 0.26 ± 0.05 V from that of the stack with no layer, for an unknown cause. So the zero of these shifts is unsure by about that much, and those from the blank were mostly more negative than the measured ones.", "threshold_shift_of_all_cells_V": {"mean": -0.406, "standard_error": 0.067, "cells": 128, "mean_from_the_stack_with_no_layer": -0.142}, "r2SCAN": {"vacuum_step_hafnia_less_silica_eV": -0.46, "slab_gap_eV": 4.441, "highest_filled_state_shares": {"O": 0.95, "Si": 0.0, "Hf": 0.03, "Sm": 0.02, "Zr": 0.0}, "lowest_empty_state_shares": {"O": 0.63, "Si": 0.11, "Hf": 0.12, "Sm": 0.11, "Zr": 0.03}, "threshold_shift_V": -1.033, "largest_force_left_eV_per_angstrom": 0.18, "dopants": {"Sm": {"effective_coordination_number": 5.3, "oxygen_bond_angstrom": 2.315, "share_of_its_oxygens_on_Si": 0.22, "share_of_its_oxygens_on_Hf": 0.65}, "Zr": {"effective_coordination_number": 5.69, "oxygen_bond_angstrom": 2.085, "share_of_its_oxygens_on_Si": 0.17, "share_of_its_oxygens_on_Hf": 0.75}}, "Si_O_Si_bridges": 44, "oxygens_on_one_Si": 8, "O_O_bonds": 0}, "HSE06_on_that_structure": {"vacuum_step_hafnia_less_silica_eV": -0.499, "slab_gap_eV": 5.422}, "structure_from_the_learned_potentials": {"cell_angstrom": [10.5, 10.5, 29.0], "elements": "O Si Si O O Si Si O O Si O O Si O O O O O Si O O O O O O O O O Si O O Si O O O Si Si O O O Si O O O Si O O Si O O Si Si Si O Si O O O O Si O O Si Si Si O Si Si O O O O Hf Hf O Hf Hf O O O Hf Hf O O O O O O O O O O Hf O O O Hf Hf Hf O O O O O O Hf O Hf O O O O O O O O O Hf Hf Hf O O O Hf O O O Hf O O Hf Hf Hf O O Hf O O Hf O O Hf O Hf O Sm O Sm O O Sm O O O O Sm Sm O O Zr O Sm O Zr O", "tags": "100010111110100100110000101010101110111100001000010111000110101000100110121112112212122212122221121221112221121211222221211111121211212222111122111111111111111111111", "positions_angstrom": [[10.162, 0.036, 9.801], [2.773, 7.508, 5.937], [5.548, 6.995, 6.741], [3.584, 1.217, 7.682], [2.469, 2.189, 9.845], [3.217, 6.475, 8.447], [10.343, 5.069, 10.452], [2.644, 0.572, 16.593], [3.735, 10.445, 10.209], [4.36, 9.955, 11.671], [8.294, 2.51, 9.06], [2.497, 7.604, 7.536], [5.306, 4.001, 16.248], [8.548, 8.969, 5.779], [0.393, 4.509, 6.515], [0.145, 9.128, 12.016], [6.854, 7.806, 7.253], [10.115, 5.268, 8.878], [3.721, 1.293, 9.294], [4.477, 8.335, 11.627], [9.142, 8.653, 8.349], [6.147, 5.694, 5.979], [2.276, 0.732, 5.549], [8.913, 0.657, 7.316], [1.332, 4.478, 10.683], [10.33, 0.14, 5.171], [2.856, 3.155, 12.284], [8.212, 4.478, 7.222], [9.927, 10.473, 11.427], [4.796, 1.503, 5.399], [9.182, 4.1, 11.02], [2.027, 4.667, 6.469], [3.201, 6.689, 10.083], [8.393, 10.184, 11.846], [5.112, 2.081, 9.627], [0.05, 9.358, 8.769], [5.337, 3.685, 9.418], [3.568, 10.423, 12.984], [5.845, 0.038, 11.837], [1.952, 7.444, 12.123], [6.69, 4.342, 6.68], [7.545, 0.778, 5.055], [4.416, 7.71, 5.784], [2.776, 3.269, 6.059], [7.202, 0.514, 11.171], [5.593, 3.934, 7.822], [2.401, 5.958, 5.501], [9.656, 5.201, 7.331], [9.346, 6.672, 6.72], [7.47, 2.087, 11.494], [8.824, 0.057, 5.784], [2.656, 3.543, 10.734], [0.661, 7.823, 11.223], [0.892, 8.279, 9.674], [1.202, 10.078, 5.877], [2.55, 5.073, 7.957], [4.798, 6.534, 8.101], [10.229, 6.494, 11.225], [3.997, 4.284, 10.116], [6.364, 1.635, 5.812], [6.647, 4.207, 10.214], [6.475, 1.238, 7.395], [7.938, 3.244, 10.473], [3.366, 1.736, 6.166], [7.773, 1.135, 8.378], [0.888, 9.844, 7.467], [3.463, 7.084, 11.673], [8.456, 7.984, 7.045], [6.737, 3.186, 5.567], [3.925, 6.219, 13.054], [7.273, 0.182, 9.578], [1.851, 8.677, 5.283], [4.561, 3.094, 19.792], [4.562, 2.114, 23.519], [7.761, 7.073, 17.922], [8.094, 3.244, 19.892], [1.062, 8.293, 19.77], [2.811, 0.966, 23.943], [3.225, 8.454, 15.46], [8.102, 9.645, 18.46], [2.809, 10.032, 22.416], [6.315, 10.03, 22.414], [2.759, 2.052, 20.047], [4.562, 3.367, 21.937], [4.505, 9.612, 18.214], [6.314, 8.657, 23.884], [9.812, 8.656, 23.895], [8.073, 8.619, 21.932], [2.77, 7.186, 19.934], [2.81, 6.218, 23.944], [6.238, 9.7, 20.273], [4.562, 0.643, 22.128], [9.81, 4.776, 22.42], [8.062, 5.895, 22.124], [6.313, 0.965, 23.942], [2.803, 9.725, 20.244], [8.073, 8.216, 19.861], [4.562, 7.365, 23.516], [2.743, 5.827, 18.248], [1.054, 8.619, 21.932], [8.064, 3.369, 21.935], [0.986, 9.73, 18.29], [9.817, 7.204, 19.633], [5.889, 8.335, 15.406], [1.061, 0.646, 22.127], [2.809, 4.778, 22.422], [4.561, 5.892, 22.129], [0.811, 1.671, 16.099], [9.848, 2.013, 20.113], [6.314, 3.407, 23.89], [8.011, 1.707, 18.492], [8.064, 0.646, 22.124], [1.542, 2.716, 14.608], [9.48, 0.757, 16.659], [1.061, 3.368, 21.94], [2.808, 8.658, 23.884], [6.312, 6.217, 23.942], [8.064, 2.113, 23.517], [6.312, 4.779, 22.419], [6.3, 5.77, 18.445], [4.563, 8.617, 21.932], [6.313, 4.56, 20.167], [1.32, 7.201, 17.884], [6.247, 0.491, 18.694], [6.316, 7.172, 20.017], [0.799, 0.111, 14.824], [9.777, 4.489, 20.285], [8.063, 7.365, 23.515], [1.1, 4.584, 18.207], [9.808, 3.405, 23.894], [8.276, 2.54, 16.684], [2.796, 0.563, 18.647], [1.058, 7.366, 23.516], [2.945, 4.556, 20.065], [9.809, 6.213, 23.944], [9.812, 10.027, 22.417], [9.812, 0.962, 23.945], [1.06, 5.893, 22.128], [4.529, 8.277, 19.787], [4.856, 4.142, 17.898], [4.195, 3.49, 15.235], [1.026, 3.302, 19.775], [2.812, 3.408, 23.895], [1.061, 2.112, 23.522], [3.007, 5.798, 16.062], [7.833, 8.808, 16.415], [1.011, 1.796, 18.229], [2.696, 4.399, 14.144], [9.75, 7.747, 16.154], [6.287, 2.029, 20.14], [4.568, 10.177, 15.831], [0.034, 1.306, 12.003], [9.938, 3.326, 16.151], [4.558, 1.6, 18.351], [6.568, 3.051, 15.93], [1.153, 8.846, 16.129], [1.791, 1.168, 13.104], [8.009, 4.283, 18.05], [9.845, 9.667, 20.338], [9.802, 0.506, 18.785], [4.589, 6.836, 18.212], [9.839, 6.003, 17.716], [5.822, 5.568, 16.115], [4.46, 6.937, 15.135], [6.536, 0.239, 16.652]]}, "structure_after_r2SCAN": {"cell_angstrom": [10.5, 10.5, 29.0], "elements": "O Si Si O O Si Si O O Si O O Si O O O O O Si O O O O O O O O O Si O O Si O O O Si Si O O O Si O O O Si O O Si O O Si Si Si O Si O O O O Si O O Si Si Si O Si Si O O O O Hf Hf O Hf Hf O O O Hf Hf O O O O O O O O O O Hf O O O Hf Hf Hf O O O O O O Hf O Hf O O O O O O O O O Hf Hf Hf O O O Hf O O O Hf O O Hf Hf Hf O O Hf O O Hf O O Hf O Hf O Sm O Sm O O Sm O O O O Sm Sm O O Zr O Sm O Zr O", "tags": "100010111110100100110000101010101110111100001000010111000110101000100110121112112212122212122221121221112221121211222221211111121211212222111122111111111111111111111", "positions_angstrom": [[10.118, 0.034, 9.764], [2.773, 7.508, 5.937], [5.548, 6.995, 6.741], [3.584, 1.217, 7.682], [2.441, 2.388, 9.739], [3.217, 6.475, 8.447], [10.326, 5.13, 10.454], [2.463, 0.726, 16.146], [3.603, 10.62, 10.252], [4.322, 10.082, 11.641], [8.309, 2.503, 9.063], [2.497, 7.604, 7.536], [5.046, 4.131, 15.888], [8.548, 8.969, 5.779], [0.393, 4.509, 6.515], [0.146, 9.196, 11.976], [6.854, 7.806, 7.253], [10.115, 5.268, 8.878], [3.678, 1.42, 9.28], [4.367, 8.484, 11.522], [9.142, 8.653, 8.349], [6.147, 5.694, 5.979], [2.276, 0.732, 5.549], [8.913, 0.657, 7.316], [1.348, 4.635, 10.702], [10.33, 0.14, 5.171], [2.977, 3.32, 12.154], [8.212, 4.478, 7.222], [9.868, 10.51, 11.387], [4.796, 1.503, 5.399], [9.206, 4.121, 11.029], [2.027, 4.667, 6.469], [3.159, 6.756, 10.047], [8.351, 10.16, 11.845], [5.086, 2.154, 9.651], [0.05, 9.358, 8.769], [5.373, 3.743, 9.417], [3.62, 10.596, 12.978], [5.824, 0.097, 11.791], [1.908, 7.438, 12.103], [6.69, 4.342, 6.68], [7.545, 0.778, 5.055], [4.416, 7.71, 5.784], [2.776, 3.269, 6.059], [7.196, 0.534, 11.157], [5.593, 3.934, 7.822], [2.401, 5.958, 5.501], [9.656, 5.201, 7.331], [9.346, 6.672, 6.72], [7.478, 2.099, 11.489], [8.824, 0.057, 5.784], [2.702, 3.727, 10.644], [0.627, 7.865, 11.212], [0.901, 8.292, 9.666], [1.202, 10.078, 5.877], [2.55, 5.073, 7.957], [4.798, 6.534, 8.101], [10.154, 6.562, 11.203], [4.045, 4.437, 10.018], [6.364, 1.635, 5.812], [6.698, 4.228, 10.2], [6.475, 1.238, 7.395], [7.974, 3.25, 10.474], [3.366, 1.736, 6.166], [7.773, 1.135, 8.378], [0.888, 9.844, 7.467], [3.44, 7.179, 11.605], [8.456, 7.984, 7.045], [6.737, 3.186, 5.567], [3.997, 6.322, 12.883], [7.261, 0.188, 9.571], [1.851, 8.677, 5.283], [4.4, 3.207, 19.356], [4.407, 2.21, 23.059], [7.608, 7.21, 17.488], [7.938, 3.376, 19.417], [0.917, 8.38, 19.334], [2.656, 1.062, 23.483], [3.19, 8.646, 15.047], [7.914, 9.776, 18.04], [2.654, 10.128, 21.956], [6.159, 10.126, 21.954], [2.605, 2.151, 19.584], [4.407, 3.463, 21.477], [4.411, 9.786, 17.763], [6.159, 8.753, 23.424], [9.657, 8.752, 23.435], [7.918, 8.715, 21.472], [2.66, 7.296, 19.528], [2.655, 6.314, 23.484], [6.079, 9.81, 19.833], [4.407, 0.739, 21.668], [9.654, 4.872, 21.96], [7.906, 5.991, 21.664], [6.158, 1.061, 23.482], [2.674, 9.835, 19.778], [7.915, 8.316, 19.405], [4.406, 7.461, 23.056], [2.628, 5.941, 17.88], [0.899, 8.715, 21.472], [7.909, 3.465, 21.475], [0.852, 9.83, 17.874], [9.659, 7.317, 19.21], [5.84, 8.564, 14.962], [0.906, 0.742, 21.667], [2.653, 4.874, 21.962], [4.405, 5.988, 21.669], [0.562, 1.759, 15.695], [9.691, 2.119, 19.684], [6.158, 3.503, 23.43], [7.883, 1.82, 18.063], [7.909, 0.742, 21.664], [1.22, 2.921, 14.246], [9.321, 0.643, 16.226], [0.906, 3.464, 21.48], [2.652, 8.754, 23.424], [6.156, 6.313, 23.483], [7.909, 2.209, 23.058], [6.156, 4.875, 21.959], [6.164, 5.895, 18.02], [4.408, 8.713, 21.472], [6.132, 4.661, 19.746], [1.173, 7.28, 17.529], [6.094, 0.614, 18.276], [6.158, 7.276, 19.587], [0.659, 0.252, 14.384], [9.629, 4.606, 19.767], [7.908, 7.461, 23.055], [1.047, 4.616, 17.712], [9.652, 3.501, 23.434], [7.904, 2.383, 16.172], [2.66, 0.68, 18.186], [0.903, 7.462, 23.056], [2.777, 4.66, 19.672], [9.653, 6.309, 23.484], [9.657, 10.123, 21.958], [9.656, 1.058, 23.485], [0.904, 5.989, 21.668], [4.393, 8.415, 19.328], [4.609, 4.33, 17.524], [3.848, 3.602, 14.997], [0.876, 3.384, 19.315], [2.656, 3.504, 23.435], [0.906, 2.208, 23.062], [2.84, 6.049, 15.725], [7.855, 8.986, 15.899], [0.83, 1.878, 17.798], [2.369, 4.714, 13.937], [9.68, 7.695, 15.641], [6.127, 2.121, 19.681], [4.463, 10.516, 15.289], [-0.157, 1.439, 11.814], [9.585, 3.246, 15.784], [4.415, 1.755, 17.865], [6.268, 3.178, 15.499], [1.075, 8.911, 15.702], [1.764, 1.387, 12.777], [7.718, 4.404, 17.626], [9.689, 9.764, 19.886], [9.648, 0.599, 18.367], [4.451, 7.026, 17.723], [9.664, 5.994, 17.277], [5.662, 5.661, 15.743], [4.443, 7.149, 14.883], [6.541, 0.576, 16.176]]}, "notes_on_the_results": {"known_limit": "Where our DFT code holds a lanthanide's 4f shell in the core, it uses pslibrary's PAW files with an added f projector. That projector was set by agreement with VASP, so a repeat in VASP isn't wholly independent. "}, "run_times": ["melt and quench of 2 cells with the learned potential PET-MAD, 64 runs (165 atoms): 2,221 to 6,675 s each on 4 vCPUs (AMD EPYC, Intel Xeon).", "r²SCAN relaxation in our DFT code, 128 runs (165 atoms): 161 to 1,222 s each on 16 vCPUs (AMD EPYC, Intel Xeon).", "HSE06 single point in our DFT code, 4 runs (165 atoms): 526 to 1,057 s each on 16 vCPUs (AMD EPYC, Intel Xeon)."]}